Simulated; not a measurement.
{"formula": "LaMg4Cu2", "space_group": "P4_2/mnm", "property": "optical response and colour of a metal", "method": {"name": "r²SCAN", "program": "dft", "known_error": "In our tests on 21 metals, its reflectance near 633 nm missed the measured one by 4 percentage points in the median, but by 19 to 28 in copper, TiN and AuAl₂, and in an earlier test by 38 in VN."}, "notes": ["The spectrum is that of independent particles, without local fields or spin–orbit coupling. The free electrons' damping isn't calculated, but taken as 0.1 eV. The transitions between bands are smeared by 0.1 eV, and their lifetimes, which would smooth peaks and dips, are left out.", "A reflectance is a flat surface's at normal incidence, and the colour is that of its mirror reflection in daylight. They and ε are means over polarisations. The film is free-standing and has that mean ε, and the sunlight is AM1.5G. The sphere is far smaller than the wavelength, and a value for a range is a mean over photon energy.", "r²SCAN puts the filled d bands of Cu too high, so any transitions from them begin too low, in a true metal by some tenths of an eV. r²SCAN misplaces the f levels of La, so the transitions from or to them are unreliable.", "The lowest plasmon is taken as the first energy at which ε₁ rises through zero with an ε₂ under 2, or under 5 if that zero is sharp. The strongest peak of energy loss can lie far higher. Over 8 eV ε₁ often grazes zero, so the plasmon can be many eV wide, and another zero could have counted. Its energy hasn't been tested against measurement."], "structure": {"cell": {"a": 8.063, "c": 4.538}, "sites": [["La", "2a", 0, 0, 0], ["Mg", "8i", 0.1646, 0.5841, 0], ["Cu", "4f", 0.2711, 0.2711, 0]], "relaxed_in": "r²SCAN", "starting_structure": "a calculated one from the Alexandria database"}, "values": {"unscreened_plasma_energy_of_free_electrons_eV": 3.69, "least_unscreened_plasma_energy_over_polarisations_eV": 3.25, "polarisation_of_plasmon_and_onset": "along c", "lowest_plasmon_eV": 11.32, "interband_onset_eV": null, "reflectance_percent": {"450 nm": 64, "550 nm": 75, "633 nm": 71, "650 nm": 70}, "permittivity_at_633_nm": {"ε1": -16, "ε2": 23}, "interband_ε2": {"0.5 eV": 97, "0.75 eV": 72, "1 eV": 46, "1.25 eV": 33, "1.5 eV": 29, "2 eV": 22, "3 eV": 7.7, "5 eV": 4.1}, "plasmonic_quality_−ε1/ε2_at_633_nm": 0.66, "colour_CIELAB": {"L*": 89, "a*": -4, "b*": 7, "C*": 8}, "sunlight_absorbed_by_an_opaque_piece_percent": 29, "daylight_through_a_10_nm_film_percent": 24, "width_of_hyperbolic_range_eV": 0.0, "absorption_of_a_small_sphere_in_water_um2_per_um3": {"400 to 700 nm": 20, "700 to 1350 nm": 4.0}, "mean_interband_ε2_from_800_to_2500_nm": 52}, "ground_state": {"method": "r²SCAN", "program": "dft", "energy_above_hull_meV_per_atom": 28, "magnetic_order": "none"}, "notes_on_the_results": {"notes": ["The free electrons' plasma energy is 3.69 eV (3.2 across c and 4.4 along c). The plasmon is given for light polarised along c, where the crystal conducts best. With the transitions between bands, the lowest plasmon lies at 11.32 eV, where that polarisation's ε₁ rises through zero and ε₂, with the free electrons' part, is 0.40.", "For light polarised along c, the ε₂ of the transitions between bands is already over 1 at 0.3 eV, the lowest energy that is looked at, so no onset is given. A clear window, in which it stays under 1 just above the plasmon, is looked for only where the plasmon lies under 5 eV.", "The absorption of a small sphere of it in water has no strong, clear peak between 0.5 and 5 eV, but rises to 129 μm² per μm³ by 5 eV. The sphere's plasmon needs ε₁ near −3.5 and a small ε₂."]}, "run_times": {"this_property": ["r²SCAN single point with independent-particle optics (14 atoms, 192 k-points, 96-point k-mesh for the optics, 198 bands, k·p interpolation between the k-points): 2.2 min on 4 vCPUs (AMD EPYC)."]}}